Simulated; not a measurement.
{"formula": "RbTl2PaTe4", "space_group": "P2/m", "property": "relaxed structure and formation energy", "method": {"name": "r²SCAN+rVV10", "program": "dft", "known_error": "On compounds of Pa to Cm in our tests, with or without rVV10, it missed over 50 measured formation enthalpies by 0.07 to 0.08 eV per atom and 147 volumes by 2.2% on average. Its competing phases and elements may have used any of our builds. Put on one zero, their energies agreed within 0.13 meV per atom in nine of ten, but about one magnetic run in fifty ended in another state."}, "notes": ["A learned potential took the relaxation's first steps, and DFT finished it. No distortion of lower symmetry was looked for, except any that an order of spins or orbitals brings, so the crystal may be unstable against one.", "The values with spin–orbit coupling rest on a further run, with no atom moved. All the others leave it out. With Pa to Cm we haven't tested the coupling's effect on the formation energy against measurement, and it can differ much between functionals and between programs.", "The hull is built from a list of measured and predicted phases of these elements, in the same method. Most of those were relaxed by a learned potential and then loosely by DFT, which in a few left the potential's cell as it was.", "In our tests the cohesive energies of Th to Cm missed by up to 1 eV per atom.", "Without spin–orbit coupling, which lowers free atoms of Tl, Pb, Bi and Po, the cohesive energy is too high.", "A label such as Tl1 counts that element's sites, in the structure's order.", "The formation energy is relative to bcc Rb, hcp Tl, tetragonal Pa and trigonal Te.", "Our list of phases has no other structure of this formula, so none was compared.", "Few compounds of Pa have been made, so a missing competing phase is likelier than usual.", "Protactinium has no stable isotope, so this crystal is radioactive.", "Its two gaps alone don't show whether spin–orbit coupling has inverted the bands.", "With spin–orbit coupling a gap in r²SCAN+rVV10 is usually too narrow, unless the bands are inverted, so it needn't be nearer the real one than the gap without."], "caution": "Some of these results are doubtful; see the notes after them.", "structure": {"cell": {"a": 8.249, "b": 4.57, "c": 8.447, "beta": 107.63}, "sites": [["Rb", "1a", 0, 0, 0], ["Tl", "1e", 0.5, 0.5, 0], ["Tl", "1g", 0.5, 0, 0.5], ["Pa", "1f", 0, 0.5, 0.5], ["Te", "2m", 0.2185, 0, 0.7054], ["Te", "2n", 0.2293, 0.5, 0.2951]], "relaxed_in": "r²SCAN+rVV10", "before_relaxation": {"source": "a calculated one from the Alexandria database", "space_group": "P2/m", "cell": {"a": 8.376, "b": 4.63, "c": 8.589, "beta": 108.04}, "sites": [["Rb", "1a", 0, 0, 0], ["Tl", "1e", 0.5, 0.5, 0], ["Tl", "1g", 0.5, 0, 0.5], ["Pa", "1f", 0, 0.5, 0.5], ["Te", "2m", 0.2151, 0, 0.7019], ["Te", "2n", 0.2255, 0.5, 0.2983]]}}, "values": {"formation_energy_eV_per_atom": -0.782, "energy_above_hull_meV_per_atom": 50, "cohesive_energy_eV_per_atom": 3.58, "band_gap_eV": 0.38, "gap_is_direct": false, "least_direct_gap_eV": 0.63, "density_g_per_cm3": 6.76, "volume_Å3_per_atom": 37.93, "magnetic_order": "none", "formation_energy_with_spin_orbit_eV_per_atom": -0.76, "band_gap_with_spin_orbit_eV": 0.16, "least_direct_gap_with_spin_orbit_eV": 0.49, "dimensions_of_bonding": 3, "is_polar": false, "nearest_neighbours_Å": {"Pa–Te": 2.92, "Tl–Te": 3.29, "Rb–Te": 3.49}, "neighbours": {"Rb": "6 Te at 3.49 Å [RbTe₆ octahedron, angles 77 to 103°]", "Tl1": "6 Te (4 at 3.65 and 2 at 3.82 Å) [TlTe₆ octahedron, angles 78 to 102°]", "Tl2": "6 Te (2 at 3.29 and 4 at 3.30 Å) [TlTe₆ octahedron, angles 79 to 101°]", "Pa": "6 Te (2 at 2.92 and 4 at 3.10 Å) [PaTe₆ octahedron, angles 85 to 95°]", "Te1": "2 Pa at 3.10 Å, 3 Tl (1 at 3.29 and 2 at 3.65 Å) and 1 Rb at 3.49 Å", "Te2": "1 Pa at 2.92 Å, 3 Tl (2 at 3.30 and 1 at 3.82 Å) and 2 Rb at 3.49 Å"}, "lowest_mixture_of_other_formulas": [{"formula": "Tl5Te3", "space_group": "I4/mcm", "share_of_atoms": 0.333, "formation_energy_eV_per_atom": -0.338, "structure_is_from": "the Materials Project"}, {"formula": "RbPa2Te5", "space_group": "I4/mcm", "share_of_atoms": 0.333, "formation_energy_eV_per_atom": -1.136, "structure_is_from": "Alexandria"}, {"formula": "Rb2TlPaTe4", "space_group": "P2/m", "share_of_atoms": 0.333, "formation_energy_eV_per_atom": -1.02, "structure_is_from": "Alexandria"}], "energy_above_that_mixture_meV_per_atom": 50}, "notes_on_the_results": {"notes": ["With a gap as narrow as this crystal's, r²SCAN+rVV10 can put the wrong valley lowest, as it does in Ge.", "Through its 6 Te, Tl1 shares edges with 6 Tl and 2 Pa, and corners with 6 Pa. Through its 6 Te, Tl2 shares edges with 6 Tl and 4 Pa. Through its 6 Te, Pa shares edges with 6 Tl and 2 Pa, and corners with 6 Tl. That count leaves out Rb.", "No moments survive from a start with parallel spins.", "The band gap is indirect, from the zone-boundary point k = (0.5, 0, 0) to the zone-boundary point k = (0.5, 0.5, −0.5). The least direct gap lies at the zone-boundary point k = (0.5, 0, 0). Here k is in the reciprocal axes of the conventional cell.", "In r²SCAN+rVV10, a gap as narrow as this crystal's is often half the real one, or less."]}, "run_times": {"relaxation_and_ground_state": ["The learned potential PET-MAD, first guess at the structure, which DFT may not use (8 atoms): 10 s on 4 vCPUs (AMD EPYC).", "r²SCAN+rVV10 single point, 3 runs (8 atoms): from 11 s (36 k-points) to 39 s (128 k-points) on 4 vCPUs (Intel Xeon), summing to 83 s.", "r²SCAN+rVV10 relaxation, 2 runs (8 atoms): 11 s (120 k-points, 2 steps) and 15 s (60 k-points, 8 steps) on 16 vCPUs (Intel Xeon).", "r²SCAN+rVV10 single point with band energies (8 atoms, 80 k-points, bands at 138 k-points): 9 s on 16 vCPUs (AMD EPYC).", "r²SCAN+rVV10 single point with band energies (8 atoms, 80 k-points, bands at 21 k-points): 28 s on 4 vCPUs (Intel Xeon).", "r²SCAN+rVV10+SOC single point with band energies, 2 runs (8 atoms, 36 k-points): 13 s (bands at 14 k-points) and 15 s (with a search for the band edges over many further k-points) on 16 vCPUs (Intel Xeon).", "Together these used 25 vCPU-minutes."]}}